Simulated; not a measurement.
{"formula": "LaCuO2", "space_group": "P6_3/mmc", "property": "spin–orbit splittings at the band edges", "method": {"name": "r²SCAN with spin–orbit coupling", "program": "dft", "known_error": "In our tests on 11 semiconductors with no atom heavier than tellurium, r²SCAN's split-off energies were typically 5% under the measured ones (in Carrier and Wei, arXiv:cond-mat/0403409), while its gaps are usually too narrow, and its spin splittings have had only one test against measurement (Sakano et al., arXiv:1205.3005)."}, "notes": ["The bands, and so the gap, were made self-consistent with spin–orbit coupling, with no atom moved.", "The crystal has an inversion, which with time reversal keeps every level twofold, so no band's spins are split.", "The remaining notes are on the crystal's structure and ground state.", "r²SCAN binds monovalent Cu in oxides too weakly against divalent Cu and the metal, by about 0.1 eV for each Cu atom in our test against measurement. So it makes Cu₂O unstable against CuO and Cu, though the real one is stable.", "r²SCAN puts Cu's and Ag's filled d levels too high, so such a compound's gap is typically 0.8 to 1.5 eV too narrow, and can close."], "values": {"r²SCAN_gap_without_the_coupling_eV": 2.75, "r²SCAN_gap_with_the_coupling_eV": 2.69, "valence_top_at": "Γ", "conduction_bottom_at": "M", "valence_spin_splitting_meV": 0, "valence_spin_splitting_coefficient_α_eV_Å": 0, "conduction_spin_splitting_meV": 0, "conduction_spin_splitting_coefficient_α_eV_Å": 0}, "structure": {"cell": {"a": 3.851, "c": 11.267}, "sites": [["La", "2a", 0, 0, 0], ["Cu", "2c", "1/3", "2/3", 0.25], ["O", "4f", "1/3", "2/3", 0.0907]], "relaxed_in": "r²SCAN", "starting_structure": "a calculated one from the Open Quantum Materials Database"}, "ground_state": {"method": "r²SCAN", "program": "dft", "energy_above_hull_meV_per_atom": 19, "magnetic_order": "none"}, "notes_on_the_results": {"notes": ["Without the coupling, neither edge is a threefold level that lies clear of the other bands, so no split-off energy is given."]}, "run_times": {"this_property": ["r²SCAN+SOC single point with band energies (8 atoms, 72 k-points, with a search for the band edges over many further k-points): 5 s on 16 vCPUs (AMD EPYC)."]}}